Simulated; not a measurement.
{"formula": "Fr2CaAt4", "space_group": "I4/mmm", "property": "band gap", "method": {"name": "HSE06, without phonons or spin–orbit coupling, but for the values that name the coupling", "program": "dft", "known_error": "We have no test against measurement on compounds of At, and in our tests on ten ionic halides to which it gave 4 to 6 eV, HSE06 was 1.1 to 2.6 eV narrower than the measured band gap."}, "notes": ["The change that spin–orbit coupling makes to the gap is from HSE06 made self-consistent with it.", "Coordinates of k are in the reciprocal axes of the conventional cell.", "The remaining notes are on the crystal's structure and ground state.", "Nearly all the compounds of At and Fr from which the hull is built are copies of like elements' compounds, so a missing competing phase is likelier than usual.", "Spin–orbit coupling, left out unless a result names it, is strong in At. In our r²SCAN tests it raised four astatides' formation energies by 0.2 eV per At atom, lowered KAtF₄'s by as much, and narrowed the astatides' gaps by up to 0.9 eV."], "structure": {"cell": {"a": 6.226, "c": 19.771}, "sites": [["Fr", "4e", 0, 0, 0.3604], ["Ca", "2a", 0, 0, 0], ["At", "4c", 0, 0.5, 0], ["At", "4e", 0, 0, 0.1624]], "relaxed_in": "r²SCAN+rVV10", "starting_structure": "a guess, made by putting other elements into another crystal's structure, with its cell estimated from like compounds, by learned potentials and a fit to DFT's volumes"}, "values": {"band_gap_eV": 3.66, "gap_type": "indirect", "valence_top_at": "zone-boundary point k = (0.5, 0.5, 0)", "conduction_bottom_at": "Γ", "least_direct_gap_eV": 3.78, "least_direct_gap_at": "Γ", "band_gap_with_spin_orbit_eV": 2.83, "gap_type_with_spin_orbit": "direct, or nearly so", "least_direct_gap_with_spin_orbit_eV": 2.83}, "ground_state": {"method": "r²SCAN+rVV10", "program": "dft", "energy_above_hull_meV_per_atom": 33, "band_gap_eV": 3.31, "band_gap_with_spin_orbit_eV": 2.56, "magnetic_order": "none"}, "run_times": {"this_property": ["HSE06 single point with band energies (7 atoms, 3×3×3 k-mesh, bands at 5 k-points): 26 s on 32 vCPUs (Intel Xeon).", "HSE06 single point with band energies (7 atoms, 9 k-points, bands at 1 k-point): 14 s on 16 vCPUs (Intel Xeon).", "HSE06+SOC single point with band energies (7 atoms, 9 k-points, bands at 1 k-point): 3.0 min on 32 vCPUs (Intel Xeon).", "Together these used 1.9 vCPU-hours."]}}